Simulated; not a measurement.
{"formula": "Rh2O3", "space_group": "R-3c", "property": "large polarons", "method": {"name": "r²SCAN, by Fröhlich's model and Feynman's solution of it, from the band masses, the Born charges and the vibrations at Γ", "program": "dft", "known_error": "In our tests on six simple semiconductors and halides, the electrons' coupling lay within 20% of the value that follows from measurements in five (listed by Devreese, arXiv:cond-mat/0004497) and was half of it in CuCl (whose measured phonon we took from memory), and holes, edges of d or f bands and compounds of Pb, Bi or Po weren't tested."}, "notes": ["Masses are in electron masses, at the polar phonons' energy from each band edge, and α is the Fröhlich coupling. The model leaves out short-range forces, which can trap a carrier whatever its α.", "Here k is in the reciprocal vectors of the cell that is given.", "The remaining notes are on the crystal's structure and ground state.", "A real form can lie above another if it is made at high pressure or temperature. DFT can also misrank two forms, as r²SCAN puts rutile above anatase, and hcp Co above bcc."], "caution": "Some of these results are doubtful; see the notes after them.", "values": {"electron_frohlich_coupling": 0.212, "electron_polaron_binding_meV": 14, "electron_polaron_mass_m_e": 2.4, "hole_frohlich_coupling": 0.225, "hole_polaron_binding_meV": 15, "hole_polaron_mass_m_e": 3.4, "mean_longitudinal_polar_phonon_meV": 68}, "structure": {"cell": {"a": 5.139, "c": 13.878}, "sites": [["Rh", "12c", 0, 0, 0.151], ["O", "18e", 0.2998, 0, 0.25]], "relaxed_in": "r²SCAN", "starting_structure": "a calculated one from the Materials Project"}, "ground_state": {"method": "r²SCAN", "program": "dft", "energy_above_hull_meV_per_atom": 7, "magnetic_order": "none"}, "notes_on_the_results": {"notes": ["ε∞ is 14.19 and ε₀ is 16.2, and 1/ε∞ − 1/ε₀, as a mean over directions, is 0.00878. The longitudinal polar modes that screen most lie between 57 and 80 meV.", "Electrons, at the zone-boundary point k = (0, 0.5, 1): the conductivity mass is 2.3, and α uses ⟨√m⟩² = 2.9. Summed over the polar modes, α is 0.21, and with a mean phonon of 68 meV the length √(ħ/2mω) is 4.4 Å. That is only a few atomic spacings, so the model's values are rough. The polaron is bound by 14.4 meV, and its mass is 2.4. With the band's anisotropy, the coupling adds to the polaron's mass, to first order, as α = 0.25 would in a round band. By direction and band, the masses run from about 1.4 to 10 or more, so one mass stands for them only roughly.", "Holes, at Γ: the conductivity mass is 3.2, and α uses ⟨√m⟩² = 3.2. Summed over the polar modes, α is 0.23, and with a mean phonon of 68 meV the length √(ħ/2mω) is 4.2 Å. The polaron is bound by 15.2 meV, and its mass is 3.4. With the band's anisotropy, the coupling adds to the polaron's mass, to first order, as α = 0.26 would in a round band. By direction and band, the masses run from about 1.5 to 5.5 or more, so one mass stands for them only roughly. So heavy a carrier, with so short a length, may really be a small polaron, which this model doesn't describe.", "Each band within 0.12 eV of an edge is calculated out to 0.4 Å⁻¹ from it, and interpolated smoothly between the calculated directions. The conductivity mass is from the carriers' mean squared speed in those bands, by Boltzmann's weights. Their kT is set to two fifths of the phonons' energy, so that a parabolic band's current would be carried at that energy.", "For the coupling and the range of masses, a band is taken as a parabola in each direction, which understates α and the polaron's mass where it flattens further out. Where it doesn't reach the phonons' energy, the parabola is fitted where it comes nearest to that, and is rough. In the coupling, a split-off band counts by its Boltzmann factor at 300 K, or is left out if it's over 0.04 eV away and flat in some direction. A polaron's mass is the conductivity mass times the factor that Feynman's whole solution gives for the ellipsoid that best fits its band.", "With so narrow a calculated gap, ε∞ and a light band's mass can be far off, and the polarons' values with them.", "The remaining notes are on the crystal's structure and ground state.", "The crystal lies 7 meV per atom above another structure of this formula, one from the Materials Project in space group Pbca.", "In our tests on compounds of Rh, Ir, Pd, Pt or Au with oxygen or a halogen, so narrow a gap in r²SCAN was typically 45 to 65% narrower than HSE06's, which may itself be too wide."]}, "run_times": {"this_property": ["r²SCAN DFPT Γ-point phonons, permittivity and Born charges with their ground state (10 atoms, 6×6×6 k-mesh, further k-points of its own for the field's response): 72 s on 4 vCPUs (Intel Xeon 6975P-C).", "r²SCAN single point with band energies, 2 runs (10 atoms, 6×6×6 k-mesh): 8 s (bands at 56 k-points) and 12 s (bands at 98 k-points) on 4 vCPUs (AMD EPYC).", "Together these used 6.1 vCPU-minutes."]}}